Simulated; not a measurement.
{"series": "The electrode's outermost N site at interface 1, in a stack of amorphous HfO₂ between TaN(001) electrodes, by what takes it", "what_changes": "what takes it", "about": "These values are gathered from the members' own records, and the series may have further members that aren't given here. A pair of members is compared in the methods that have both. The methods disagree on it if two put it in opposite orders, each by more than any stated margin, and it's otherwise too close to tell if one is within that margin. Signs are counted likewise. A percentage is null where the mean size is within the margin. Agreement between methods doesn't show that they're right.", "quantities": [{"quantity": "the formation energy at the electrode's Fermi level, with atoms from their elements, in eV", "methods_and_checks": ["Plane-wave PAW DFT, with waves that fade out about a cutoff of 510 eV and end at 561, a shifted 2×2×1 k-mesh and 0.2 eV of Gaussian smearing, extrapolated to none. The meta-GGA r²SCAN relaxed all the atoms, and so did the screened hybrid HSE06 for a defect that was put over 3.5 Å into the oxide. The other values, with the meta-GGA LAK's and the GGA PBEsol's, are single points on r²SCAN's structures. Each functional's last run had a search for lower electronic states, and a free spin unless a note says otherwise. A hybrid gives the oxide the widest gap of these, and is the least suited to the metal. Against 10 measured barriers for electrons, in stacks with stoichiometric interfaces, HSE06 was 1.34 eV off on average (42% of their size), mostly too low. That failed our check, as it did no better between like cases than predicting no change. Against 8 measured barriers for electrons, in stacks with oxidised interfaces, HSE06 was 0.80 eV off on average (25% of their size), mostly too low. That failed our check, as it did no better between like cases than predicting no change. A defect's shift of the barrier had the measured sign in 9 of 9 cases in HSE06, as a median over sites, though 7 of those medians were under 0.1 eV. No formation energy or size of a shift was checked. The cell is neutral, so any charge on the defect comes from the electrodes, whose Fermi level sets it. Every value is for this cell's 8.0 × 10¹³ defects per cm², with no correction to a lone defect. Inside the oxide that density favours smaller charges, lowers a positive defect's levels and raises a negative one's. No value has vibrations or temperature. The site lies in the electrode's outer plane at interface 1, where N122 had five Ta and one Hf."], "members": [{"member": "O", "HSE06": -0.88, "LAK": -1.05, "r²SCAN": -0.99, "PBEsol": -0.83}, {"member": "a vacancy", "HSE06": 1.97, "LAK": 1.91, "r²SCAN": 2.35, "PBEsol": 2.64}], "agreement": {"margin": 0.05, "all methods": {"on_each_member's_sign": {"agree": 2, "disagree": 0}, "on_each_pair's_order": {"agree": 1, "disagree": 0}}, "LAK against HSE06": {"on_each_member's_sign": {"agree": 2, "disagree": 0}, "on_each_pair's_order": {"agree": 1, "disagree": 0}, "mean_difference": -0.115, "mean_absolute_difference_as_percent_of_the_mean_size": 8.1, "mean_absolute_difference_in_changes_between_members_as_percent_of_their_mean_size": 3.9}, "r²SCAN against HSE06": {"on_each_member's_sign": {"agree": 2, "disagree": 0}, "on_each_pair's_order": {"agree": 1, "disagree": 0}, "mean_difference": 0.135, "mean_absolute_difference_as_percent_of_the_mean_size": 17.2, "mean_absolute_difference_in_changes_between_members_as_percent_of_their_mean_size": 17.2}, "PBEsol against HSE06": {"on_each_member's_sign": {"agree": 2, "disagree": 0}, "on_each_pair's_order": {"agree": 1, "disagree": 0}, "mean_difference": 0.36, "mean_absolute_difference_as_percent_of_the_mean_size": 25.3, "mean_absolute_difference_in_changes_between_members_as_percent_of_their_mean_size": 21.8}}}, {"quantity": "the shift of the electron barrier at the nearer interface, in eV", "methods_and_checks": ["Plane-wave PAW DFT, with waves that fade out about a cutoff of 510 eV and end at 561, a shifted 2×2×1 k-mesh and 0.2 eV of Gaussian smearing, extrapolated to none. The meta-GGA r²SCAN relaxed all the atoms, and so did the screened hybrid HSE06 for a defect that was put over 3.5 Å into the oxide. The other values, with the meta-GGA LAK's and the GGA PBEsol's, are single points on r²SCAN's structures. Each functional's last run had a search for lower electronic states, and a free spin unless a note says otherwise. A hybrid gives the oxide the widest gap of these, and is the least suited to the metal. Against 10 measured barriers for electrons, in stacks with stoichiometric interfaces, HSE06 was 1.34 eV off on average (42% of their size), mostly too low. That failed our check, as it did no better between like cases than predicting no change. Against 8 measured barriers for electrons, in stacks with oxidised interfaces, HSE06 was 0.80 eV off on average (25% of their size), mostly too low. That failed our check, as it did no better between like cases than predicting no change. A defect's shift of the barrier had the measured sign in 9 of 9 cases in HSE06, as a median over sites, though 7 of those medians were under 0.1 eV. No formation energy or size of a shift was checked. The cell is neutral, so any charge on the defect comes from the electrodes, whose Fermi level sets it. Every value is for this cell's 8.0 × 10¹³ defects per cm², with no correction to a lone defect. Inside the oxide that density favours smaller charges, lowers a positive defect's levels and raises a negative one's. No value has vibrations or temperature. The site lies in the electrode's outer plane at interface 1, where N122 had five Ta and one Hf."], "members": [{"member": "O", "HSE06": -0.08, "LAK": -0.08, "r²SCAN": -0.07, "PBEsol": -0.06}, {"member": "a vacancy", "HSE06": -0.19, "LAK": -0.15, "r²SCAN": -0.13, "PBEsol": -0.09}], "agreement": {"margin": 0.02, "all methods": {"on_each_member's_sign": {"agree": 2, "disagree": 0}, "on_each_pair's_order": {"agree": 1, "disagree": 0}}, "LAK against HSE06": {"on_each_member's_sign": {"agree": 2, "disagree": 0}, "on_each_pair's_order": {"agree": 1, "disagree": 0}, "mean_difference": 0.02, "mean_absolute_difference_as_percent_of_the_mean_size": 14.8, "mean_absolute_difference_in_changes_between_members_as_percent_of_their_mean_size": 36.4}, "r²SCAN against HSE06": {"on_each_member's_sign": {"agree": 2, "disagree": 0}, "on_each_pair's_order": {"agree": 1, "disagree": 0}, "mean_difference": 0.035, "mean_absolute_difference_as_percent_of_the_mean_size": 25.9, "mean_absolute_difference_in_changes_between_members_as_percent_of_their_mean_size": 45.5}, "PBEsol against HSE06": {"on_each_member's_sign": {"agree": 2, "disagree": 0}, "on_each_pair's_order": {"agree": 1, "disagree": 0}, "mean_difference": 0.06, "mean_absolute_difference_as_percent_of_the_mean_size": 44.4, "mean_absolute_difference_in_changes_between_members_as_percent_of_their_mean_size": 72.7}}}]}